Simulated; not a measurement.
{"series": "SiH3N(CH3)2* → SiH2N(CH3)2* + H*, on the clean faces of conductors", "what_changes": "the face", "about": "These values are gathered from the members' own records, and the series may have further members that aren't given here. A pair of members is compared in the methods that have both. The methods disagree on it if two put it in opposite orders, each by more than any stated margin, and it's otherwise too close to tell if one is within that margin. Signs are counted likewise. A percentage is null where the mean size is within the margin. Agreement between methods doesn't show that they're right.", "quantities": [{"quantity": "the reaction's energy, in eV", "methods_and_checks": ["Plane-wave PAW DFT. rev-vdW-DF2 made the structures and vibrations, from starts that learned potentials proposed, and r²SCAN+rVV10, optB88-vdW and RPBE are single points on those structures. optB88-vdW is close kin to rev-vdW-DF2, so their agreement shows little, and RPBE has no dispersion, so it binds large fragments too weakly. A star marks what is adsorbed. Each fragment is alone in its cell on a clean face, where a film that grows is crowded and rough. Energies are electronic, with no zero-point energy unless they say so. Against 9 binding energies of H, O and small molecules on Ru, Rh and Ir, derived from measurements, the mean absolute error was 0.33 eV (29% of the mean size) in rev-vdW-DF2, 0.49 (43%) in r²SCAN+rVV10, 0.33 (29%) in optB88-vdW and 0.29 (25%) in RPBE. In rev-vdW-DF2, all of them were too strong. RPBE's error is mostly that of NH₃ and two alkanes, which it binds too weakly or not at all. In rev-vdW-DF2, 7 differences between them of over 0.2 eV (0.61 on average) were 25% off, and 100% had the right sign. So rev-vdW-DF2 missed our pass mark (0.2 eV and 25%, with differences under 50% off and 85% right in sign). Trends between faces are barely tested. No measured case had a halogen, a precursor or a large ligand, or was on Mo or a compound."], "members": [{"member": "C49-TiSi₂(021)", "note": "SiH3N(CH3)2* moves an atom of the slab by 1.05 Å, so it doesn't simply lie on the face as that was cut.", "rev-vdW-DF2": -0.39, "r²SCAN+rVV10": -0.48, "optB88-vdW": -0.32, "RPBE": -0.32}, {"member": "C54-TiSi₂(111)", "rev-vdW-DF2": -0.5, "r²SCAN+rVV10": -0.47, "optB88-vdW": -0.51, "RPBE": -0.47}, {"member": "C54-TiSi₂(131)", "rev-vdW-DF2": -0.66, "r²SCAN+rVV10": -0.73, "optB88-vdW": -0.63, "RPBE": -0.65}, {"member": "CoSi(100)", "rev-vdW-DF2": -0.26, "r²SCAN+rVV10": -0.38, "optB88-vdW": -0.12, "RPBE": -0.17}, {"member": "CoSi₂(110)", "note": "SiH3N(CH3)2* is taken as it lands from the gas, with no full bond from its Si to the slab. A form with one may be much lower, and may be the one in which it lands on another face. ", "rev-vdW-DF2": -0.78, "r²SCAN+rVV10": -0.95, "optB88-vdW": -0.68, "RPBE": -0.63}, {"member": "CoSi₂(111)", "note": "SiH3N(CH3)2* is taken as it lands from the gas, with no full bond from its Si to the slab. A form with one may be much lower, and may be the one in which it lands on another face.", "rev-vdW-DF2": -1.11, "r²SCAN+rVV10": -1.39, "optB88-vdW": -0.96, "RPBE": -1.11}, {"member": "CsCl-type RuSi(110)", "rev-vdW-DF2": -0.07, "r²SCAN+rVV10": -0.03, "optB88-vdW": -0.1, "RPBE": -0.06}, {"member": "HfSi(210)", "rev-vdW-DF2": -0.23, "r²SCAN+rVV10": -0.25, "optB88-vdW": -0.17, "RPBE": -0.15}, {"member": "IrSi(011)", "note": "SiH3N(CH3)2* is taken as it lands from the gas, with no full bond from its Si to the slab. A form with one may be much lower, and may be the one in which it lands on another face. SiH3N(CH3)2* has a pose 0.61 eV lower in rev-vdW-DF2 that counts as broken, though its Si–H distance is only 2.02 Å, so its energy depends on where a bond is taken to end.", "rev-vdW-DF2": -1.52, "r²SCAN+rVV10": -1.81, "optB88-vdW": -1.29, "RPBE": -1.4}, {"member": "MnP-type RhSi(011)", "rev-vdW-DF2": -0.9, "r²SCAN+rVV10": -0.98, "optB88-vdW": -0.88, "RPBE": -0.83}, {"member": "Mo(110)", "rev-vdW-DF2": -0.31, "r²SCAN+rVV10": -0.32, "optB88-vdW": -0.31, "RPBE": -0.29}, {"member": "Mo(111)", "rev-vdW-DF2": -1.57, "r²SCAN+rVV10": -1.81, "optB88-vdW": -1.4, "RPBE": -1.52}, {"member": "Mo(321)", "rev-vdW-DF2": -0.75, "r²SCAN+rVV10": -0.85, "optB88-vdW": -0.75, "RPBE": -0.83}, {"member": "Mo₃Si(110)", "rev-vdW-DF2": 0.24, "r²SCAN+rVV10": 0.29, "optB88-vdW": 0.26, "RPBE": 0.28}, {"member": "Mo₅Si₃(110)", "rev-vdW-DF2": -0.7, "r²SCAN+rVV10": -0.7, "optB88-vdW": -0.73, "RPBE": -0.73}, {"member": "NbSi₂(10-12)", "rev-vdW-DF2": -0.46, "r²SCAN+rVV10": -0.53, "optB88-vdW": -0.55, "RPBE": -0.49}, {"member": "NiSi(010)", "rev-vdW-DF2": -0.72, "r²SCAN+rVV10": -0.83, "optB88-vdW": -0.73, "RPBE": -0.72}, {"member": "NiSi(111)", "note": "SiH3N(CH3)2* is taken as it lands from the gas, with no full bond from its Si to the slab. A form with one may be much lower, and may be the one in which it lands on another face.", "rev-vdW-DF2": -1.13, "r²SCAN+rVV10": -1.3, "optB88-vdW": -1.07, "RPBE": -1.14}, {"member": "NiSi₂(111)", "note": "SiH3N(CH3)2* is taken as it lands from the gas, with no full bond from its Si to the slab. A form with one may be much lower, and may be the one in which it lands on another face.", "rev-vdW-DF2": -0.44, "r²SCAN+rVV10": -0.59, "optB88-vdW": -0.43, "RPBE": -0.47}, {"member": "PtSi(011)", "note": "SiH3N(CH3)2* is taken as it lands from the gas, with no full bond from its Si to the slab. A form with one may be much lower, and may be the one in which it lands on another face.", "rev-vdW-DF2": -1.08, "r²SCAN+rVV10": -1.25, "optB88-vdW": -1.0, "RPBE": -1.04}, {"member": "ScSi(010)", "rev-vdW-DF2": -0.15, "r²SCAN+rVV10": -0.1, "optB88-vdW": -0.26, "RPBE": -0.37}, {"member": "TaSi₂(10-12)", "rev-vdW-DF2": -0.44, "r²SCAN+rVV10": -0.51, "RPBE": -0.45}, {"member": "TiSi(210)", "rev-vdW-DF2": -0.24, "r²SCAN+rVV10": -0.27, "optB88-vdW": -0.2, "RPBE": -0.18}, {"member": "Ti₅Si₃(0001)", "note": "SiH3N(CH3)2* has no spin in r²SCAN+rVV10, which would make the slab a stronger magnet. Its energy includes rev-vdW-DF2's change with spin less the clean slab's, of -0.01 eV. SiH3N(CH3)2* had the program's warning on its electronic state: unconfirmed state. SiH2N(CH3)2* has no spin in r²SCAN+rVV10, which would make the slab a stronger magnet. Its energy includes rev-vdW-DF2's change with spin less the clean slab's, of -0.01 eV. SiH2N(CH3)2* had the program's warning on its electronic state: unconfirmed state. H* has no spin in r²SCAN+rVV10, which would make the slab a stronger magnet. Its energy includes rev-vdW-DF2's change with spin less the clean slab's, of -0.03 eV. H* had the program's warning on its electronic state: changed order, unconfirmed state.", "rev-vdW-DF2": -1.21, "r²SCAN+rVV10": -1.26, "optB88-vdW": -1.16, "RPBE": -1.1}, {"member": "W(110)", "rev-vdW-DF2": -0.25, "r²SCAN+rVV10": -0.3, "optB88-vdW": -0.24, "RPBE": -0.28}, {"member": "ZrSi₂(021)", "rev-vdW-DF2": -0.53, "r²SCAN+rVV10": -0.58, "optB88-vdW": -0.63, "RPBE": -0.9}, {"member": "hexagonal MoSi₂(10-11)", "note": "SiH3N(CH3)2* is taken as it lands from the gas, with no full bond from its Si to the slab. A form with one may be much lower, and may be the one in which it lands on another face. SiH2N(CH3)2* moves an atom of the slab by 0.89 Å, so it doesn't simply lie on the face as that was cut.", "rev-vdW-DF2": -1.31, "r²SCAN+rVV10": -1.55, "optB88-vdW": -1.08, "RPBE": -0.98}, {"member": "tetragonal MoSi₂(110)", "rev-vdW-DF2": -0.05, "r²SCAN+rVV10": 0.03, "optB88-vdW": -0.1, "RPBE": -0.03}, {"member": "tetragonal MoSi₂(112)", "note": "SiH3N(CH3)2* is taken as it lands from the gas, with no full bond from its Si to the slab. A form with one may be much lower, and may be the one in which it lands on another face.", "rev-vdW-DF2": -0.98, "r²SCAN+rVV10": -1.13, "optB88-vdW": -0.9, "RPBE": -0.94}, {"member": "tetragonal WSi₂(112)", "note": "SiH3N(CH3)2* is taken as it lands from the gas, with no full bond from its Si to the slab. A form with one may be much lower, and may be the one in which it lands on another face.", "rev-vdW-DF2": -1.08, "r²SCAN+rVV10": -1.2, "optB88-vdW": -1.0, "RPBE": -1.12}, {"member": "δ-Ni₂Si(100)", "rev-vdW-DF2": -0.45, "r²SCAN+rVV10": -0.59, "optB88-vdW": -0.29, "RPBE": -0.5}]}, {"quantity": "the barrier, as the rise from the reactants to the highest of them, the top and the products, in eV"}]}